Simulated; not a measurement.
{"material": "amorphous Hf₅₆Sc₄₄ oxynitride with 6% N", "family": "amorphous high-κ oxides", "design": {"base": "Hf", "second": "Sc", "second_percent": 44, "third": null, "third_percent": 0, "fourth": null, "fourth_percent": 0, "nitrogen": 6}, "nominal_atomic_percent": {"Hf": 20.53, "N": 3.8, "O": 59.54, "Sc": 16.13}, "method": "One cell of this glass, which learned potentials quenched from the melt and DFT then relaxed. One cell's values scatter about the glass's. Springs kept the hot anions from pairing. So fast a quench leaves more disorder than a real glass has, and the composition may really crystallise or unmix. VASP then calculated the cells in r²SCAN+rVV10 at one k-point, without spin. A cell counts as relaxed if no force is over 0.15 eV/Å. A learned potential proposes how the ions follow a strain or a field, and directions in which it slides are pinned. That can leave one cell's modulus a fifth too high. The moduli are Voigt's averages, an upper bound. Neighbours are counted within 1.32 times the cation's usual distance to its three nearest anions, and their means are over the cations. The mean bond length averages each kind of bond's median. The formation energy is from the elements' crystals and molecules, whose runs had their own cutoff and k-meshes, with no correction. The electrons' responses are plain r²SCAN's. The spectrum is of independent electrons on a finer mesh, with the empty bands raised by HSE06's shift. Tauc's line is fitted where α is 30,000 to 200,000 per cm, and no gap is given where it ends well below the cells' lowest transitions. The index is at 633 nm, from ε∞ in a finite field, with that spectrum's dispersion.", "check_against_measurements": {"summary": "Against measurements on dense films and bulk glasses of oxides and oxynitrides, this method's mean error, and its root-mean-square error in a change, were: density 1% low and 5% (45 cases); Young's modulus 18% low and 21% (29 cases); index 1% high and 3% (34 cases); dielectric constant κ 3% low and 37% (76 cases); Tauc gap 13% low and 23% (31 cases, and 1 with no value). Over amorphous materials of all sorts, they were 1% high and 2% for 50 bond lengths, and 1% high and 13% for 53 coordination numbers. No formation energy or thermal conductivity was compared.", "properties": {"density": {"bar": "met", "least_change_taken_as_resolved": "12%"}, "Young's modulus": {"bar": "missed, with an error in a change of 21% (23% among films), against a bar of 11% and 64% for predicting no change", "least_change_taken_as_resolved": "26%"}, "refractive index": {"bar": "missed, with an error in a change of 4.1% among films, against a bar of 3.5% and 19% for predicting no change", "least_change_taken_as_resolved": "7%"}, "dielectric constant κ": {"bar": "missed, with an error in a change of 37% (45% among films), against a bar of 15% and 90% for predicting no change", "least_change_taken_as_resolved": "57%"}, "Tauc gap": {"bar": "missed, with an error in a change of 23%, against a bar of 9% and 39% for predicting no change", "least_change_taken_as_resolved": "26%"}, "mean bond length": {"bar": "missed, with an error in a change of 2.7% among films, against a bar of 2% and 22% for predicting no change", "least_change_taken_as_resolved": "4%"}, "mean coordination number": {"bar": "missed, with an error in a change of 13% (15% among films), against a bar of 10% and 69% for predicting no change", "least_change_taken_as_resolved": "17%"}}}, "atoms_in_the_cell": {"Hf": 21, "N": 4, "O": 60, "Sc": 16}, "density_g_per_cm3": 7.512, "youngs_modulus_gpa": 182.72, "mean_coordination": 6.189, "mean_bond_length_angstrom": 2.12, "formation_energy_ev_per_atom": -3.645, "bulk_modulus_gpa": 160.61, "shear_modulus_gpa": 69.72, "failures": [], "structure_from_the_learned_potential": {"cubic_cell_side_angstrom": 10.678, "positions_angstrom": {"Hf": [[8.23, 2.661, 9.414], [2.225, 0.165, 1.137], [9.966, 0.204, 4.03], [10.382, 8.675, 1.45], [3.382, 5.321, 6.128], [5.339, 5.855, 2.566], [7.039, 8.18, 10.386], [5.512, 2.994, 0.465], [4.372, 7.534, 8.377], [2.691, 1.127, 4.272], [8.121, 2.298, 6.357], [10.159, 0.065, 9.394], [0.611, 1.885, 7.061], [8.098, 0.513, 1.375], [2.219, 6.733, 2.726], [7.778, 5.527, 5.037], [9.08, 8.13, 6.618], [6.269, 10.532, 5.457], [1.142, 8.021, 8.8], [10.537, 5.135, 7.482], [4.864, 9.333, 2.042]], "N": [[1.307, 5.013, 3.107], [9.241, 1.509, 0.04], [8.527, 6.023, 6.91], [9.247, 1.399, 7.957]], "O": [[4.884, 6.76, 6.579], [3.491, 5.689, 1.369], [9.929, 3.421, 6.381], [1.107, 1.227, 10.472], [1.209, 3.278, 8.31], [8.958, 7.095, 4.43], [9.871, 8.942, 8.339], [2.887, 7.449, 9.819], [6.365, 10.122, 0.829], [3.396, 10.473, 2.802], [7.412, 9.04, 6.192], [0.66, 6.057, 9.22], [6.349, 1.682, 9.705], [4.112, 7.673, 2.909], [0.472, 1.63, 4.857], [3.863, 1.574, 0.521], [3.915, 1.061, 8.513], [10.153, 9.41, 5.404], [2.21, 10.016, 5.175], [4.902, 3.76, 2.254], [1.101, 0.188, 8.058], [7.128, 3.513, 4.852], [6.081, 9.46, 3.679], [0.597, 10.289, 2.341], [8.787, 9.727, 2.716], [8.825, 9.533, 0.09], [7.024, 4.123, 10.421], [9.426, 4.521, 4.135], [5.704, 9.084, 9.095], [3.703, 9.645, 0.386], [4.458, 5.264, 4.251], [9.652, 4.309, 1.438], [6.368, 6.898, 4.298], [9.348, 4.392, 9.13], [4.756, 1.231, 4.57], [0.834, 9.311, 10.492], [3.253, 5.704, 8.101], [8.44, 6.869, 9.785], [2.724, 7.028, 4.907], [2.878, 3.176, 4.222], [0.632, 7.854, 3.351], [0.706, 6.84, 1.098], [0.364, 7.165, 6.896], [8.208, 0.822, 4.942], [6.369, 1.317, 6.822], [6.212, 7.606, 1.477], [4.57, 3.718, 6.414], [2.588, 8.554, 7.535], [4.234, 3.685, 9.627], [1.392, 4.812, 6.106], [9.426, 1.738, 2.642], [7.154, 3.55, 7.759], [7.232, 5.205, 2.736], [8.944, 7.235, 1.706], [1.763, 1.9, 2.343], [4.711, 9.541, 6.24], [1.741, 3.793, 0.343], [5.899, 6.625, 9.387], [2.506, 1.624, 6.316], [6.903, 2.086, 1.797]], "Sc": [[10.081, 5.999, 2.933], [2.757, 3.771, 2.206], [1.262, 8.327, 5.361], [2.666, 5.453, 10.051], [5.015, 3.217, 4.488], [0.694, 3.746, 4.595], [7.409, 5.459, 8.705], [8.182, 3.457, 2.729], [0.119, 2.548, 1.121], [9.85, 5.738, 0.003], [4.69, 7.908, 4.987], [7.652, 8.024, 3.158], [5.003, 0.109, 9.932], [2.562, 2.428, 9.612], [5.237, 2.615, 7.918], [3.013, 10.515, 7.053]]}}, "structure_relaxed_by_dft": {"cubic_cell_side_angstrom": 10.662, "positions_angstrom": {"Hf": [[8.215, 2.663, 9.423], [2.221, 0.17, 1.137], [9.934, 0.199, 4.036], [10.374, 8.665, 1.456], [3.368, 5.303, 6.088], [5.34, 5.862, 2.543], [7.035, 8.177, 10.372], [5.487, 2.98, 0.462], [4.373, 7.55, 8.327], [2.686, 1.123, 4.257], [8.093, 2.304, 6.368], [10.145, 0.065, 9.369], [0.606, 1.878, 7.027], [8.086, 0.515, 1.38], [2.22, 6.73, 2.709], [7.756, 5.525, 5.035], [9.075, 8.1, 6.612], [6.261, 10.523, 5.466], [1.149, 7.988, 8.799], [10.527, 5.105, 7.476], [4.861, 9.32, 2.036]], "N": [[1.308, 5.009, 3.1], [9.24, 1.504, 0.044], [8.513, 5.998, 6.911], [9.226, 1.396, 7.951]], "O": [[4.892, 6.734, 6.553], [3.487, 5.673, 1.36], [9.905, 3.396, 6.357], [1.107, 1.217, 10.45], [1.191, 3.28, 8.291], [8.948, 7.087, 4.449], [9.867, 8.919, 8.329], [2.904, 7.427, 9.796], [6.35, 10.116, 0.821], [3.402, 10.472, 2.791], [7.409, 9.011, 6.159], [0.674, 6.028, 9.21], [6.335, 1.684, 9.7], [4.106, 7.663, 2.897], [0.495, 1.604, 4.84], [3.842, 1.583, 0.518], [3.899, 1.067, 8.508], [10.154, 9.4, 5.408], [2.241, 9.991, 5.161], [4.898, 3.757, 2.248], [1.108, 0.198, 8.044], [7.115, 3.511, 4.837], [6.056, 9.455, 3.687], [0.593, 10.28, 2.353], [8.766, 9.711, 2.728], [8.809, 9.526, 0.099], [6.994, 4.129, 10.414], [9.412, 4.512, 4.132], [5.701, 9.086, 9.074], [3.693, 9.632, 0.382], [4.455, 5.263, 4.226], [9.636, 4.298, 1.446], [6.353, 6.892, 4.281], [9.326, 4.387, 9.123], [4.757, 1.218, 4.581], [0.841, 9.282, 10.482], [3.235, 5.711, 8.052], [8.428, 6.86, 9.776], [2.722, 7.011, 4.897], [2.89, 3.172, 4.207], [0.633, 7.845, 3.342], [0.696, 6.829, 1.095], [0.37, 7.132, 6.884], [8.185, 0.826, 4.946], [6.354, 1.309, 6.845], [6.208, 7.607, 1.48], [4.569, 3.709, 6.386], [2.581, 8.547, 7.525], [4.208, 3.692, 9.606], [1.381, 4.78, 6.08], [9.403, 1.73, 2.64], [7.13, 3.543, 7.758], [7.234, 5.21, 2.734], [8.926, 7.227, 1.718], [1.751, 1.908, 2.343], [4.722, 9.503, 6.283], [1.727, 3.787, 0.332], [5.879, 6.635, 9.378], [2.511, 1.629, 6.309], [6.881, 2.084, 1.796]], "Sc": [[10.066, 5.992, 2.937], [2.755, 3.769, 2.188], [1.265, 8.312, 5.362], [2.69, 5.426, 10.008], [5.015, 3.206, 4.456], [0.681, 3.726, 4.568], [7.377, 5.455, 8.707], [8.16, 3.452, 2.736], [0.117, 2.548, 1.121], [9.841, 5.724, 0.008], [4.681, 7.903, 4.978], [7.645, 8.018, 3.176], [5.002, 0.11, 9.912], [2.535, 2.415, 9.579], [5.212, 2.625, 7.898], [3.012, 10.508, 7.047]]}}, "run_times": ["melt and quench on the learned potential PET-MAD-S 1.6 (with VASP's single points, to correct its pressure), 6 runs (98 to 101 atoms): 7,917 to 12,209 s each on 4 vCPUs (AMD EPYC).", "r²SCAN+rVV10 relaxation in VASP, 6 runs (98 to 101 atoms): 301 to 2,395 s each on 16 vCPUs (AMD EPYC, Intel Xeon).", "r²SCAN response to a field in VASP, 4 runs (98 to 101 atoms): 1,084 to 4,711 s each on 16 vCPUs (AMD EPYC, Intel Xeon).", "r²SCAN+rVV10 force constants in VASP, 4 runs (98 to 101 atoms): 775 to 926 s each on 16 vCPUs (AMD EPYC, Intel Xeon).", "r²SCAN+rVV10 elastic constants in VASP, 6 runs (98 to 101 atoms): 1,376 to 3,049 s each on 16 vCPUs (AMD EPYC, Intel Xeon).", "HSE06 levels in VASP, 4 runs (98 to 101 atoms): 189 to 453 s each on 16 vCPUs (AMD EPYC, Intel Xeon).", "r²SCAN optical spectrum in VASP, 4 runs (98 to 101 atoms): 625 to 1,850 s each on 16 vCPUs (AMD EPYC, Intel Xeon)."]}